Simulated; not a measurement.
{"guest": "O", "face": "NiAl(100)", "about": "O on the face and between the atoms under it. That bears on whether it gathers at the face of a growing film of NiAl, or is buried in it. The face was cut from the crystal with a = 2.88 Å, with Al outermost.", "coverage": "1 O atom in the cell, or 1.5 on each nm²", "method": "Plane-wave PAW DFT in VASP 6.6.1, with its usual datasets at 450 eV. rev-vdW-DF2 made the structures, from the proposals of the learned potential PET-MAD. RPBE, BEEF-vdW and r²SCAN+rVV10 are single points on those, with all lengths scaled to each one's own lattice. The face is an ideal one, in a small cell with no other defect, and energies are electronic unless they say otherwise. The slab is Al40Ni32, 11.5 Å thick with its lowest 24 atoms held, in a cell of 0.66 nm² by 25 Å. Its k-mesh is 3×3 for structures and 4×4 shifted for energies, which are extrapolated from a Gaussian smearing of 0.2 eV, and have a dipole correction. The slab's runs have no spin, and each state was tested for a magnet from one start in rev-vdW-DF2. Against rev-vdW-DF2's, lengths are +1.3% in RPBE, +0.7% in BEEF-vdW, -0.7% in r²SCAN+rVV10. A depth is measured from the surface that a ball of radius 4 Å traces as it rolls over the film's nuclei. An atom is on the face where that is negative, shallow down to 2.15 Å, and deep from there to 4.3 Å.", "search": "PET-MAD relaxed 66 starts of the atom, on the face and under it, and found 8 minima that leave the other atoms on their sites. DFT relaxed the lowest few of each zone, and also started in up to three shallow holes where PET-MAD has no minimum. A zone's state is the lowest that ended there. Any structure in which whole planes of the film had slid was set aside, even if lower, since these values are for the unfaulted film. PET-MAD then tried 14 bands between near minima, and 48 pushes of the atom. A top is the highest saddle that DFT converged on the lowest route that was found between two states, and was followed down on both sides. A route may begin at any site on the face whose depth is less than −0.8 Å, since moves along the face are taken to be easier. A lower state or route may exist, and a hop this near the face needn't have the bulk's barrier. Last, as a test, each buried state with a film atom over 0.6 Å off its clean site was shaken at random, by about 0.08 Å an atom, and relaxed again. One such shake can miss an unstable state.", "known_errors": ["Our check against measurements, mostly quoted ones, had only lone atoms in pure metals, with no halogen and only two on a lattice site. It added the interstitials' zero-point energies. For the deepest H's energy against the enthalpy of solution in the bulk, in 14 cases (H), rev-vdW-DF2 was off by a mean 0.11 eV (24% of their mean size), and by 21% in the changes between them, which met our mark. The first figure is 42% in RPBE, 52% in BEEF-vdW and 23% in r²SCAN+rVV10. For the face's state against the deepest, beside the enthalpy of segregation, in 15 cases (C, S, Si and H), rev-vdW-DF2 was off by a mean 0.29 eV (23% of their mean size), and by 56% in the changes between them, which missed our mark. The first figure is 25% in RPBE, 25% in BEEF-vdW and 30% in r²SCAN+rVV10. Those on a lattice site were off by 0.70 eV (50%) and 0.75 eV (79%), against measurements that we had marked beforehand as weak.", "For the barriers against measured ones, most of which are of diffusion in the bulk and were set beside the inner hop's, in 15 cases (C, H, N and O), rev-vdW-DF2 was off by a mean 0.24 eV (18% of their mean size), and by 34% in the changes between them, which missed our mark. The first figure is 17% in RPBE, 19% in BEEF-vdW and 19% in r²SCAN+rVV10.", "In random samples, the differences between a case's states and tops moved by a mean 0.01 eV (1% of their mean size) and at most 0.10 eV, in 174 cases, with two more k-points each way in rev-vdW-DF2. Lone atoms' formation energies then moved by a mean 0.01 eV (1% of their mean size) and at most 0.14 eV, in 171 cases. The Bader charges' grid wasn't tested.", "Our DFT code, a second code with its own datasets, differed on the energies between states and tops by a mean 0.02 eV (1% of their mean size) and at most 0.14 eV, in 122 cases, and in r²SCAN+rVV10 by a mean 0.02 eV (1% of their mean size) and at most 0.15 eV, in 122 cases. It didn't repeat the formation energies.", "On lattice sites, a larger slab moved those differences in rev-vdW-DF2 by a mean 0.11 eV (13% of their mean size) and at most 0.53 eV, in 18 cases, and the formation energies by a mean 0.09 eV (5% of their mean size) and at most 0.59 eV, in 20 cases.", "Between the atoms, a larger slab moved those differences in rev-vdW-DF2 by a mean 0.08 eV (4% of their mean size) and at most 0.37 eV, in 9 cases, and the formation energies by a mean 0.05 eV (4% of their mean size) and at most 0.20 eV, in 9 cases.", "With three times the starts, on the same potential, 1 of 119 states and 1 of 15 tops were new or over 0.05 eV lower."], "states": {"on the face": {"formation_energy_eV": {"from": "H2O less H2, in the gas", "rev-vdW-DF2": -1.9, "RPBE": -1.59, "BEEF-vdW": -1.89, "r²SCAN+rVV10": -1.97, "range": "0.38 eV, 21% of their mean size", "signs": "agree"}, "in_rev-vdW-DF2": {"depth_Å": -1.39, "height_over_the_clean_face's_outermost_atoms_Å": 1.29, "nearest_neighbours_Å": {"Al": [1.76, 1.76]}, "bader_charge_e": -1.6, "largest_move_of_a_film_atom_Å": 0.19, "strain_energy_of_the_film_without_its_guests_on_the_structures_mesh_eV": 0.14, "wavenumbers_cm-1": "115 533 542", "it_and_its_neighbours_Å": "O 0.00 0.00 1.29; Al -0.94 -0.94 0.13; Al 0.94 0.94 0.13"}}, "shallow": {"formation_energy_eV": {"from": "H2O less H2, in the gas", "rev-vdW-DF2": 0.64, "RPBE": 1.24, "BEEF-vdW": 0.96, "r²SCAN+rVV10": 1.01, "range": "0.60 eV, 62% of their mean size", "signs": "agree"}, "energy_over_that_on_the_face_eV": {"rev-vdW-DF2": 2.54, "RPBE": 2.83, "BEEF-vdW": 2.85, "r²SCAN+rVV10": 2.98, "range": "0.44 eV, 16% of their mean size", "signs": "agree"}, "in_rev-vdW-DF2": {"depth_Å": 1.41, "height_over_the_clean_face's_outermost_atoms_Å": -1.77, "nearest_neighbours_Å": {"Al": [1.85, 1.86, 1.91], "Ni": [2.09, 2.09]}, "bader_charge_e": -1.63, "largest_move_of_a_film_atom_Å": 0.83, "strain_energy_of_the_film_without_its_guests_on_the_structures_mesh_eV": 1.14, "wavenumbers_cm-1": "305 461 491", "it_and_its_neighbours_Å": "O 0.00 0.00 -1.77; Al 0.98 -0.98 -2.99; Al -1.10 1.11 -2.77; Al 0.80 -0.80 -0.22; Ni 0.85 1.61 -0.74; Ni -1.61 -0.85 -0.73"}}, "deep": {"formation_energy_eV": {"from": "H2O less H2, in the gas", "rev-vdW-DF2": 1.14, "RPBE": 1.66, "BEEF-vdW": 1.42, "r²SCAN+rVV10": 1.46, "range": "0.52 eV, 37% of their mean size", "signs": "agree"}, "energy_over_that_on_the_face_eV": {"rev-vdW-DF2": 3.04, "RPBE": 3.25, "BEEF-vdW": 3.31, "r²SCAN+rVV10": 3.43, "range": "0.39 eV, 12% of their mean size", "signs": "agree"}, "in_rev-vdW-DF2": {"depth_Å": 3.04, "height_over_the_clean_face's_outermost_atoms_Å": -3.36, "nearest_neighbours_Å": {"Al": [1.75, 1.75], "Ni": [1.98, 1.98]}, "bader_charge_e": -1.52, "largest_move_of_a_film_atom_Å": 0.49, "strain_energy_of_the_film_without_its_guests_on_the_structures_mesh_eV": 1.39, "wavenumbers_cm-1": "362 400 736", "it_and_its_neighbours_Å": "O 0.00 0.00 -3.36; Al 1.15 1.15 -2.72; Al -1.15 -1.15 -2.71; Ni -1.19 1.20 -4.39; Ni 1.20 -1.20 -4.39"}}}, "barriers": {"rates": "By transition-state theory for one atom, at kT/h over the highest in free energy of the top and the two states, with no tunnelling or count of equivalent paths. Only that atom vibrates, harmonically and as in rev-vdW-DF2, with modes under 50 cm⁻¹ raised to that. At a top it has the two modes across its own motion.", "°C": [200, 300, 400], "from the face to the shallow state": {"route": "PET-MAD's route has 1 saddle.", "inward": {"barrier_eV": {"rev-vdW-DF2": 3.14, "RPBE": 3.46, "BEEF-vdW": 3.47, "r²SCAN+rVV10": 3.55, "range": "0.41 eV, 12% of their mean size"}, "rev-vdW-DF2_zero_point_change_to_the_top_eV": -0.03, "rev-vdW-DF2_prefactor_at_300_°C_per_s": "5.0e+12", "log10_rate_constant_per_s": {"rev-vdW-DF2": [-20.5, -14.7, -10.6], "RPBE": [-23.9, -17.5, -12.9], "BEEF-vdW": [-24.0, -17.5, -13.0], "r²SCAN+rVV10": [-24.9, -18.3, -13.7], "range": [4.4, 3.6, 3.1]}}, "outward": {"barrier_eV": {"rev-vdW-DF2": 0.6, "RPBE": 0.63, "BEEF-vdW": 0.62, "r²SCAN+rVV10": 0.58, "range": "0.05 eV, 8% of their mean size"}, "rev-vdW-DF2_zero_point_change_to_the_top_eV": -0.03, "rev-vdW-DF2_prefactor_at_300_°C_per_s": "9.4e+12", "log10_rate_constant_per_s": {"rev-vdW-DF2": [6.9, 8.0, 8.8], "RPBE": [6.6, 7.7, 8.5], "BEEF-vdW": [6.6, 7.8, 8.6], "r²SCAN+rVV10": [7.1, 8.1, 8.9], "range": [0.5, 0.4, 0.4]}}, "top_in_rev-vdW-DF2": {"depth_Å": 1.11, "height_over_the_clean_face's_outermost_atoms_Å": -1.28, "nearest_neighbours_Å": {"Ni": [1.93, 1.93], "Al": [1.94, 1.98, 2.01, 2.23]}, "bader_charge_e": -1.7, "largest_move_of_a_film_atom_Å": 0.49, "strain_energy_of_the_film_without_its_guests_on_the_structures_mesh_eV": 0.9, "wavenumbers_cm-1": "240 518", "it_and_its_neighbours_Å": "O 0.00 0.00 -1.28; Ni -1.49 -1.22 -1.38; Ni 1.22 1.50 -1.39; Al 0.90 -0.90 0.19; Al 0.90 -0.90 -2.81; Al -1.02 1.02 0.11; Al -1.13 1.13 -2.85"}, "minima_on_its_two_sides_in_rev-vdW-DF2": {"outer": {"is": "on the face", "depth_Å": -1.38, "eV_against_the_top_on_the_structures_mesh": -3.08}, "inner": {"is": "shallow", "depth_Å": 1.4, "eV_against_the_top_on_the_structures_mesh": -0.56}}}, "from the shallow state to the deep state": {"route": "PET-MAD's route has 1 saddle. DFT tried the tops of 2 routes.", "inward": {"barrier_eV": {"rev-vdW-DF2": 0.6, "RPBE": 0.51, "BEEF-vdW": 0.52, "r²SCAN+rVV10": 0.54, "range": "0.09 eV, 17% of their mean size"}, "rev-vdW-DF2_zero_point_change_to_the_top_eV": -0.01, "rev-vdW-DF2_prefactor_at_300_°C_per_s": "6.4e+12", "log10_rate_constant_per_s": {"rev-vdW-DF2": [6.5, 7.6, 8.4], "RPBE": [7.5, 8.4, 9.1], "BEEF-vdW": [7.4, 8.3, 9.0], "r²SCAN+rVV10": [7.2, 8.2, 8.9], "range": [1.0, 0.8, 0.7]}}, "outward": {"barrier_eV": {"rev-vdW-DF2": 0.1, "RPBE": 0.08, "BEEF-vdW": 0.05, "r²SCAN+rVV10": 0.08, "range": "0.05 eV, of values near zero"}, "rev-vdW-DF2_zero_point_change_to_the_top_eV": -0.02, "rev-vdW-DF2_prefactor_at_300_°C_per_s": "7.9e+12", "log10_rate_constant_per_s": {"rev-vdW-DF2": [12.0, 12.2, 12.3], "RPBE": [12.2, 12.4, 12.5], "BEEF-vdW": [12.5, 12.6, 12.7], "r²SCAN+rVV10": [12.2, 12.3, 12.5], "range": [0.5, 0.4, 0.4]}}, "top_in_rev-vdW-DF2": {"depth_Å": 2.56, "height_over_the_clean_face's_outermost_atoms_Å": -2.93, "nearest_neighbours_Å": {"Al": [1.74, 1.74], "Ni": [2.0]}, "bader_charge_e": -1.52, "largest_move_of_a_film_atom_Å": 0.54, "strain_energy_of_the_film_without_its_guests_on_the_structures_mesh_eV": 1.35, "wavenumbers_cm-1": "326 807", "it_and_its_neighbours_Å": "O 0.00 0.00 -2.93; Al -1.44 -0.95 -2.80; Al 0.95 1.45 -2.77; Ni 0.93 -0.94 -4.43"}, "minima_on_its_two_sides_in_rev-vdW-DF2": {"outer": {"is": "shallow", "depth_Å": 1.96, "eV_against_the_top_on_the_structures_mesh": -0.35}, "inner": {"is": "deep", "depth_Å": 3.04, "eV_against_the_top_on_the_structures_mesh": -0.12}}}}, "doubts": ["Some of these results are doubtful; see the notes after them."], "notes_on_the_results": {"doubts": ["The clean slab may be a magnet, as its test with spin gave no usable energy.", "The top before the shallow state may be a magnet, as its test with spin gave no usable energy."]}, "run_times": ["rev-vdW-DF2 single points on a crystal at several volumes in VASP (2 atoms): 381 s on 16 vCPUs (AMD EPYC).", "RPBE single points on a crystal at several volumes in VASP (2 atoms): 28 s on 16 vCPUs (AMD EPYC).", "BEEF-vdW single points on a crystal at several volumes in VASP (2 atoms): 385 s on 16 vCPUs (AMD EPYC).", "r²SCAN+rVV10 single points on a crystal at several volumes in VASP (2 atoms): 86 s on 16 vCPUs (AMD EPYC).", "a search with the learned potential PET-MAD, 6 runs (72 to 73 atoms): 27 to 1,941 s each on 16 vCPUs (AMD EPYC, Intel Xeon).", "rev-vdW-DF2 relaxation of a slab in VASP, with the learned potential PET-MAD choosing the steps, 11 runs (72 to 73 atoms): 341 to 1,668 s each on 16 vCPUs (AMD EPYC, Intel Xeon).", "rev-vdW-DF2 single point on a slab in VASP, with Bader's charges by critic2, 6 runs (72 to 73 atoms): 371 to 1,164 s each on 16 vCPUs (AMD EPYC, Intel Xeon).", "RPBE, BEEF-vdW and r²SCAN+rVV10 single points on a slab in VASP, 6 runs (72 to 73 atoms): 1,895 to 4,053 s each on 16 vCPUs (AMD EPYC, Intel Xeon).", "rev-vdW-DF2 test for spin in VASP (72 atoms): 5,121 s on 16 vCPUs (AMD EPYC).", "rev-vdW-DF2 test for spin, force constants of a guest, and single point without it in VASP, 5 runs (73 atoms): 5,531 to 8,151 s each on 16 vCPUs (AMD EPYC, Intel Xeon).", "rev-vdW-DF2 search for a saddle in VASP, with the learned potential PET-MAD choosing the steps, 3 runs (73 atoms): 1,307 to 5,303 s each on 16 vCPUs (AMD EPYC, Intel Xeon).", "rev-vdW-DF2 relaxations from a saddle's two sides in VASP, with the learned potential PET-MAD choosing the steps (73 atoms): 3,053 s on 16 vCPUs (Intel Xeon).", "rev-vdW-DF2 band between two minima in VASP, with the learned potential PET-MAD choosing the steps (73 atoms): 8,650 s on 32 vCPUs (AMD EPYC).", "rev-vdW-DF2 relaxation of a molecule, and its single points in four functionals, in VASP, 2 runs (2 to 3 atoms): 132 to 209 s each on 16 vCPUs (AMD EPYC)."]}